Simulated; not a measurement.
{"formula": "MgHfPd", "space_group": "P4/nmm", "property": "Bader charges", "method": {"name": "r²SCAN, with Bader's analysis of the density", "program": "our DFT code", "known_error": "In our tests on over 100 crystals, our DFT code's and VASP's mean charges of an element differed by 0.01 e in the median, and by about 0.3 e at most, in perchlorates, where our DFT code's match a calculation with all the electrons."}, "notes": ["A Bader charge is not an oxidation state: in a salt it's usually smaller, and in an alloy it also counts how the atoms share the space.", "Our own script averages the atoms' charges, and gives any maximum of the density on a bond between two like atoms of a non-metal or metalloid to those atoms.", "Electrons between the atoms, as in an electride, count as an atom's unless the density has a maximum there.", "The values leave out spin–orbit coupling."], "caution": "Some of these results are doubtful; see the notes after them.", "structure": {"origin_choice": 2, "cell": {"a": 3.289, "c": 10.219}, "sites": [["Mg", "2c", 0.25, 0.25, 0.0963], ["Hf", "2c", 0.25, 0.25, 0.4034], ["Pd", "2c", 0.25, 0.25, 0.7578]], "relaxed_in": "r²SCAN", "starting_structure": "a calculated one from the Alexandria database"}, "values": {"mean_charges_e": {"Mg": 1.43, "Hf": null, "Pd": -2.23}, "mean_basin_volumes_Å3": {"Mg": 7.3, "Hf": 17.0, "Pd": 30.5}, "electrons_outside_the_atoms_per_formula_unit": null}, "ground_state": {"method": "r²SCAN", "program": "our DFT code", "energy_above_hull_meV_per_atom": 0, "magnetic_order": "none"}, "notes_on_the_results": {"notes": ["The density has maxima away from the nuclei, whose 0.11 electrons per formula unit belong to no atom.", "Some are so faint that a small change of the density could remove them. Hf has +0.91 e with them and about +0.80 without, so its charge is not settled."]}, "run_times": {"this_property": ["Our DFT code, r²SCAN single point with Bader charges (6 atoms, 768 k-points): 28 s on 4 vCPUs (AMD EPYC)."]}}